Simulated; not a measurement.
{"formula": "Zr2VNi", "space_group": "P4/mmm", "property": "altermagnetism and spin splitting", "method": {"name": "r²SCAN", "program": "dft", "known_error": "Its classing of a given order agreed with a second analysis for all 137 antiferromagnets in our tests, so it is as sure as the calculated order and structure."}, "notes": ["In the calculated order, spins are opposed in all of the V–V pairs at 3.30 Å and in none at 4.67 Å. The real crystal's pattern can be another.", "The remaining notes are on the crystal's structure and ground state.", "r²SCAN can give a metal moments that are too large, or that the real one lacks, and can choose the wrong order."], "values": {"is_altermagnet": false, "largest_spin_moment_within_a_sphere_μB": 2.2}, "structure": {"cell": {"a": 3.3, "c": 6.478}, "sites": [["Zr", "2g", 0, 0, 0.2619], ["V", "1c", 0.5, 0.5, 0], ["Ni", "1d", 0.5, 0.5, 0.5]], "relaxed_in": "r²SCAN", "starting_structure": "a calculated one from the Alexandria database"}, "ground_state": {"method": "r²SCAN", "program": "dft", "energy_above_hull_meV_per_atom": 65, "magnetic_order": "antiferromagnetic"}, "notes_on_the_results": {"notes": ["It isn't an altermagnet, since a translation takes one spin's atoms to the other's, which makes the two spins' bands the same at every k-point. None of the orders that were searched is one."]}}